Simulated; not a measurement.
{"formula": "KAgRe2O8", "space_group": "C2/m", "property": "band gap", "method": {"name": "HSE06, without phonons or spin–orbit coupling, but for the values that name the coupling", "program": "dft"}, "notes": ["The change that spin–orbit coupling makes to the gap is from HSE06 made self-consistent with it.", "Coordinates of k are in the reciprocal axes of the conventional cell."], "structure": {"cell": {"a": 10.792, "b": 5.8, "c": 6.795, "beta": 111.9}, "sites": [["K", "2a", 0, 0, 0], ["Ag", "2d", 0, 0.5, 0.5], ["Re", "4i", 0.2113, 0, 0.6837], ["O", "4i", 0.1611, 0, 0.4105], ["O", "4i", 0.3836, 0, 0.7936], ["O", "8j", 0.1452, 0.241, 0.7609]], "relaxed_in": "r²SCAN", "starting_structure": "a calculated one from the Alexandria database"}, "values": {"band_gap_eV": 4.14, "gap_type": "indirect, but nearly direct", "valence_top_at": "zone-boundary point k = (0.5, 0.5, 0)", "conduction_bottom_at": "zone-boundary point k = (0.5, 0.5, −0.5)", "least_direct_gap_eV": 4.16, "least_direct_gap_at": "zone-boundary point k = (0.5, 0.5, −0.5)", "band_gap_with_spin_orbit_eV": 4.08, "least_direct_gap_with_spin_orbit_eV": 4.1}, "ground_state": {"method": "r²SCAN", "program": "dft", "energy_above_hull_meV_per_atom": 48, "band_gap_eV": 2.92, "band_gap_with_spin_orbit_eV": 2.86, "magnetic_order": "none"}, "notes_on_the_results": {"on_the_method": {"known_error": "In our tests on 35 oxides of early transition metals to which it gave over 4 eV, HSE06's gap was always wider than the measured one, mostly an edge of absorption, by 1.0 eV on average."}}, "run_times": {"this_property": ["HSE06 single point with band energies, 2 runs (12 atoms): 18 s (3×3×3 k-mesh, bands at 2 k-points) and 23 s (48 k-points, bands at 3 k-points) on 16 vCPUs (Intel Xeon).", "HSE06+SOC single point with band energies (12 atoms, 3×3×3 k-mesh, bands at 2 k-points): 99 s on 16 vCPUs (Intel Xeon).", "Together these used 37 vCPU-minutes."]}}